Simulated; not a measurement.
{"formula": "Zr4Cu3Zn", "space_group": "P4/mmm", "property": "electric field gradients and quadrupole couplings", "method": {"name": "r²SCAN", "program": "dft", "known_error": "In our tests on 74 crystals, none a known magnet or with a U, 83 quadrupole couplings lay typically 10% from the measured ones, but small ones can be far off, and in four salts with nearly degenerate d orbitals Fe's Mössbauer splittings were mostly 1.6 to 3 times too large."}, "notes": ["The gradients are for atoms at rest. Vzz is the tensor's principal value of largest size. A coupling is the size of eQVzz/h, for the isotope's tabulated quadrupole moment Q (Stone, IAEA, INDC(NDS)-0833, 2021). A site's number counts its element's sites in the structure's order.", "The remaining notes are on the crystal's structure and ground state.", "r²SCAN can give a metal moments that are too large, or that the real one lacks, and can choose the wrong order."], "caution": "Some of these results are doubtful; see the notes after them.", "values": {"sites": {"Zr": {"Vzz_1e21_V_per_m2": -0.31, "asymmetry": 0.05, "isotope": "91Zr", "quadrupole_coupling_size_MHz": 1.33, "highest_NQR_line_MHz": 0.4}, "Cu1": {"Vzz_1e21_V_per_m2": 0.3, "asymmetry": 0.07, "Vzz_axis": "along c", "isotope": "63Cu", "quadrupole_coupling_size_MHz": 1.59, "highest_NQR_line_MHz": 0.795}, "Cu2": {"Vzz_1e21_V_per_m2": 0.43, "asymmetry": 0.02, "Vzz_axis": "along c", "isotope": "63Cu", "quadrupole_coupling_size_MHz": 2.26, "highest_NQR_line_MHz": 1.13}, "Cu3": {"Vzz_1e21_V_per_m2": -0.33, "asymmetry": 0.06, "Vzz_axis": "along c", "isotope": "63Cu", "quadrupole_coupling_size_MHz": 1.75, "highest_NQR_line_MHz": 0.874}, "Zn": {"Vzz_1e21_V_per_m2": -0.63, "asymmetry": 0.02, "isotope": "67Zn", "quadrupole_coupling_size_MHz": 1.86, "highest_NQR_line_MHz": 0.559}}}, "structure": {"cell": {"a": 4.639, "c": 6.57}, "sites": [["Zr", "4i", 0, 0.5, 0.246], ["Cu", "1a", 0, 0, 0], ["Cu", "1b", 0, 0, 0.5], ["Cu", "1c", 0.5, 0.5, 0], ["Zn", "1d", 0.5, 0.5, 0.5]], "relaxed_in": "r²SCAN", "starting_structure": "a calculated one from the Alexandria database"}, "ground_state": {"method": "r²SCAN", "program": "dft", "energy_above_hull_meV_per_atom": 53, "magnetic_order": "ferromagnetic"}, "notes_on_the_results": {"notes": ["At Cu1, a coarser mesh of k-points changes the gradient by 8%.", "At Cu3, a coarser mesh of k-points changes the gradient by 5%.", "By Löwdin's projections, Cu1's d orbitals hold 9.65 electrons, and dxy + dx²−y² − (dxz + dyz)/2 − dz² is 0.00, with z along the axis of Vzz; Cu2's d orbitals hold 9.66 electrons, and dxy + dx²−y² − (dxz + dyz)/2 − dz² is 0.00, with z along the axis of Vzz; Cu3's d orbitals hold 9.65 electrons, and dxy + dx²−y² − (dxz + dyz)/2 − dz² is 0.00, with z along the axis of Vzz. These counts move charge from anions to cations, so they compare only between sites with like neighbours, and to about 0.03 electron. A positive imbalance makes Vzz more positive, but uneven p orbitals, which aren't counted, often outweigh it.", "At Zr and Zn, a coarser mesh of k-points may change the gradient by up to a quarter, or by 0.04 × 10²¹ V/m² where it is small.", "The gradients are those of the magnetic state, whose order, uneven filling of the orbitals or slight distortion can give a site a gradient or an asymmetry that the structure's symmetry forbids. Where it makes a site's atoms differ, the largest is given. Vzz runs from −0.31 to −0.29 at Zr. An NQR line leaves out the hyperfine field of that order, which would split it.", "The remaining notes are on the crystal's structure and ground state.", "The crystal's relaxation began in space group Pmma with 16 atoms in the primitive cell, and ended within 0.03 Å of the higher symmetry of space group P4/mmm."]}, "run_times": {"this_property": ["r²SCAN single point with electric field gradients, 2 runs (16 atoms, spin-polarised): 95 s (630 k-points) and 2.5 min (320 k-points) on 16 vCPUs.", "r²SCAN single point (16 atoms, 384 k-points, spin-polarised): 71 s on 16 vCPUs (AMD EPYC).", "Together these used 83 vCPU-minutes."]}}